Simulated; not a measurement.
{"formula": "GdCrS3", "space_group": "Pnma", "property": "magnetic ordering temperature, exchange couplings and magnons", "method": {"name": "r²SCAN fit to collinear orders' energies, with a classical Monte Carlo", "program": "The DFT code and UppASD 6.0.2", "known_error": "On insulators in our tests, it came within a quarter of the measured ordering temperature for 8 of 17, and was mostly too high."}, "notes": ["These values belong to the calculated collinear order, which may well not be the real one, and another order would have others.", "The couplings are from the energies of collinear orders, with the relaxed crystal held. 34 runs were made, in cells of up to 40 atoms. The k-meshes have 28 to 60 points.", "The Curie–Weiss temperature is much rougher than an ordering temperature, and can have the wrong sign where couplings compete.", "A coupling's neighbours are the number of such pairs that an atom of its first site has, on average.", "For Cr, Mn, Fe and Ni, r²SCAN's couplings are about 1.2 to 2.2 times too strong (judging by Alaei et al., arXiv:2504.15764). Classical spins order too low, which partly hides that in the temperature.", "The remaining notes are on the crystal's structure and ground state.", "r²SCAN can choose the wrong magnetic order, or give one to a crystal that really has none."], "caution": "Some of these results are doubtful; see the notes after them.", "structure": {"cell": {"a": 7.646, "b": 3.728, "c": 12.942}, "sites": [["Gd", "4c", 0.0906, 0.25, 0.1715], ["Cr", "4c", 0.3444, 0.25, 0.9495], ["S", "4c", 0.1932, 0.25, 0.7894], ["S", "4c", 0.3403, 0.25, 0.5069], ["S", "4c", 0.4844, 0.25, 0.1122]], "relaxed_in": "r²SCAN", "starting_structure": "a guess, made by putting other elements into another crystal's structure, and relaxing or resizing it with learned potentials"}, "values": {"neel_temperature_K": 128, "mean_field_temperature_K": 276, "curie_weiss_temperature_K": 2.3, "model_keeps_the_order": true, "magnon_bandwidth_meV": null, "mean_spins_with_what_they_induce_μB": {"Gd": 7.0, "Cr": 3.0}, "chief_couplings": [{"pair": "Cr–Cr", "distance_Å": 3.29, "neighbours": 2, "spins": "opposed", "J_meV": -20.1}, {"pair": "Cr–Cr", "distance_Å": 3.73, "neighbours": 2, "spins": "parallel", "J_meV": 11.7}, {"pair": "Cr–Cr", "distance_Å": 5.74, "neighbours": 2, "spins": "opposed", "J_meV": -0.15}, {"pair": "Cr–Cr", "distance_Å": 6.42, "neighbours": 2, "spins": "parallel", "J_meV": -0.29}, {"pair": "Cr–Cr", "distance_Å": 6.89, "neighbours": 4, "spins": "opposed", "J_meV": 0.9}, {"pair": "Cr–Cr", "distance_Å": 7.43, "neighbours": 4, "spins": "parallel", "J_meV": -0.7}, {"pair": "Gd–Cr", "distance_Å": 3.47, "neighbours": 1, "spins": "opposed", "J_meV": -2.5}, {"pair": "Gd–Cr", "distance_Å": 4.08, "neighbours": 2, "spins": "parallel", "J_meV": 2.2}, {"pair": "Gd–Cr", "distance_Å": 4.12, "neighbours": 2, "spins": "parallel", "J_meV": 2.1}, {"pair": "Gd–Cr", "distance_Å": 4.96, "neighbours": 2, "spins": "parallel", "J_meV": 0.9}, {"pair": "Gd–Cr", "distance_Å": 5.09, "neighbours": 2, "spins": "opposed", "J_meV": -0.33}, {"pair": "Gd–Cr", "distance_Å": 5.25, "neighbours": 1, "spins": "opposed", "J_meV": -1.5}, {"pair": "Gd–Cr", "distance_Å": 7.4, "neighbours": 2, "spins": "opposed", "J_meV": -0.14}, {"pair": "Gd–Gd", "distance_Å": 3.73, "neighbours": 2, "spins": "parallel", "J_meV": 0.15}, {"pair": "Gd–Gd", "distance_Å": 5.01, "neighbours": 2, "spins": "opposed", "J_meV": 0.39}, {"pair": "Gd–Gd", "distance_Å": 5.71, "neighbours": 4, "spins": "parallel", "J_meV": -0.5}]}, "ground_state": {"method": "r²SCAN", "program": "dft", "energy_above_hull_meV_per_atom": 11, "magnetic_order": "antiferromagnetic", "kind_of_order_is_decided_in_this_method": false}, "notes_on_the_results": {"notes": ["They are fitted to E = −Σ J e·e over pairs of unit vectors, so a positive J favours parallel spins. There are 20 couplings, out to 7.4 Å, which take in those of longer bonds. Of the couplings, 4 are too small to tell from none, and taken as none. The fit has no separate term for 5 bonds within that reach, the shortest at 6.22 Å, so their couplings are either missing or taken in by others. The model lacks a coupling between spins two steps apart along a row of neighbours, at 7.5 Å, which no order in a merely doubled cell can show. The fit misses the energies by 0.08 meV per spin, where those energies span 29 meV per spin.", "All of one atom's couplings add up to: Gd +13.0, Cr +72.3 meV. In such a sum each counts as positive where it favours this order. In the model, parallel spins lie 23 meV per spin above this order, with the structure held.", "This order isn't quite stable in the model, but cooling it in UppASD finds nothing that is lower by a thousandth of its energy.", "Near its ordering temperature its more weakly coupled spins have lost most of their order, which loosens the ties among the rest. So that temperature is from a second Monte Carlo, on a larger sample that is shaped for the stiffness left there. It is only an estimate, and may be the temperature at which the order spreads across one of that sample's layers. In one direction its order has next to no stiffness, since its layers or chains are hardly coupled or since couplings cancel, and a lone layer or chain of such spins never quite orders. So the Monte Carlo's figure is only an estimate: the temperature at which the order spreads across the finite sample that was simulated, or across one of its layers. Whether and where the real crystal orders would depend on its anisotropy and on quantum fluctuations, which are left out.", "Since this order isn't stable in the model, it has no magnons.", "With the same couplings, quantum spins that all had one S would have mean-field and Curie–Weiss temperatures (S + 1)/S times as large as these classical ones. But the model's moments differ in size, and if the real spins do too, no such factor holds.", "The remaining notes are on the crystal's structure and ground state.", "The magnetic order is undecided, since the lowest states are too close to rank with confidence.", "Against the structure on which the magnetic orders were first compared, the lowest one's relaxation strains the crystal by up to 2.8% and shifts atoms by up to 0.11 Å.", "Without a U, the gap in r²SCAN of a compound with moments on an open d shell can be several times too narrow."]}, "run_times": {"this_property": ["r²SCAN single point, 34 runs (spin-polarised): from 12 s (20 atoms, 60 k-points) to 61 s (40 atoms, 36 k-points) on 16 vCPUs, summing to 15 min.", "UppASD, classical Heisenberg Monte Carlo temperature scan with the model's ground state (8 spins and 96 couplings per cell, supercells of some thousands of spins): 26 s on 16 vCPUs (Intel Xeon).", "UppASD, classical Heisenberg Monte Carlo temperature scan on a larger sample (a supercell of some tens of thousands of spins): 2.2 min on 16 vCPUs (Intel Xeon).", "Together these used 4.7 vCPU-hours."]}}